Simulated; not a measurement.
{"fragment": "Pt(CH3)2Cp", "formula": "PtC7H11", "abbreviations": {"Cp": "cyclopentadienyl, C5H5"}, "face": "PtSi(011)", "about": "Part of a network of reactions for the thermal atomic layer deposition of PtSi on itself. The slab was cut from the crystal at rev-vdW-DF2's lattice (a = 5.657, b = 3.626, c = 5.967 Å), and is 8.2 Å thick, with its lowest 50% of atoms held and Si outermost. In rev-vdW-DF2 it had the lowest surface energy of 37 endings of 9 low-index faces that aren't polar, each in its smallest cell, at chemical potentials midway between those of the film's equilibria with its two neighbouring solids. In rev-vdW-DF2's tests of this slab with Cl, CO and an adatom, a finer k-mesh than the energies' moved an energy of adsorption by up to 0.02 eV (1.4%), and more held layers by 0.11 eV (9.7%), where the percentages are of those energies' mean size.", "method": "Plane-wave PAW DFT. rev-vdW-DF2 made the structures and vibrations, from starts that learned potentials proposed, and r²SCAN+rVV10, optB88-vdW and RPBE are single points on those structures. optB88-vdW is close kin to rev-vdW-DF2, so their agreement shows little, and RPBE has no dispersion, so it binds large fragments too weakly. A star marks what is adsorbed. Each fragment is alone in its cell on a clean face, where a film that grows is crowded and rough. Energies are electronic, with no zero-point energy unless they say so. The slab is Pt48Si48, with its lowest 48 atoms held, in a cell of 1.58 nm² by 25 Å, with a dipole correction. Its k-mesh is 2×2 shifted for structures and 2×2 shifted for energies, which are extrapolated from a Gaussian smearing of 0.2 eV. Each energy had a search for lower electronic states. rev-vdW-DF2's also tested for a magnet, and the other methods have spin only where it found one. Free molecules and solids were relaxed in rev-vdW-DF2 too, in cells and meshes of their own, and each method has one cutoff for them and the slab. Atoms count as bonded within 1.22 times the sum of their covalent radii plus 0.1 Å, and hollows of different stacking aren't told apart. Wavenumbers are with the slab held still, so by the reduced mass the stretch of a bond to one of its atoms is too low, by up to about half where that atom is much the lighter.", "search": "The learned potential PET-MAD relaxed 112 starts, which were made by docking it at random sites. It then tried 96 changes to the lowest. Another learned potential relaxed 144 more starts. DFT relaxed 7 of the proposed structures. Its state came from none of those searches' starts, but from a second search or a saddle's descent.", "known_errors": ["Against 9 binding energies of H, O and small molecules on Ru, Rh and Ir, derived from measurements, the mean absolute error was 0.33 eV (29% of the mean size) in rev-vdW-DF2, 0.49 (43%) in r²SCAN+rVV10, 0.33 (29%) in optB88-vdW and 0.29 (25%) in RPBE. In rev-vdW-DF2, all of them were too strong. RPBE's error is mostly that of NH₃ and two alkanes, which it binds too weakly or not at all. In rev-vdW-DF2, 7 differences between them of over 0.2 eV (0.61 on average) were 25% off, and 100% had the right sign. So rev-vdW-DF2 missed our pass mark (0.2 eV and 25%, with differences under 50% off and 85% right in sign). Trends between faces are barely tested. No measured case had a halogen, a precursor or a large ligand, or was on Mo or a compound.", "In all 26 whole reactions that were checked against tabulated enthalpies (of metal halides, carbonyls and RuO₄), all four methods put the way from the gaseous precursor to the film too far uphill, by a mean 1.6 to 1.9 eV a molecule (47% to 57% of the mean size). Their spread doesn't show this error, and how it's shared among the steps is unknown.", "A random 75 early fragments were searched again, about three times as hard and from another seed. In rev-vdW-DF2 that found a state over 0.1 eV lower (3% of a mean formation energy) in 6 of them, by at most 0.8 eV. The larger ones among them had had about 50 to 65 starts on PET-MAD, where later ones have 112."], "first_starts_that_became_something_else_on_PET-MAD": {"Pt(CH3)(Cp)* + CH3*": 20, "Pt(CH3)2* + (Cp)*": 5, "Pt(CH3)* + (Cp)* + CH3*": 2, "Pt(CH3CHCHCHCHCH)* + CH3*": 1, "others": 1}, "formation_energy_eV": {"reaction": "Pt(solid) + 7 CH4(g) → Pt(CH3)2(Cp)* + 8.5 H2(g)", "rev-vdW-DF2": 6.1, "r²SCAN+rVV10": 6.56, "optB88-vdW": 6.04, "RPBE": 8.22, "range": "2.18 eV, 32% of their mean size (0.52 eV without RPBE)", "signs": "agree"}, "in_rev-vdW-DF2": {"bonded": "Pt to 2 Pt and 1 Si; C to 1 Si (×2)", "bonds_to_the_slab_Å": {"Pt1–Si(s)": [2.47], "Pt1–Pt(s)": [2.82, 2.98], "C12–Si(s)": [1.94], "C18–Si(s)": [1.95]}, "own_bonds_Å": {"Pt1–C2": 2.08, "Pt1–C6": 2.08, "Pt1–C10": 2.21, "C10–C12": 1.56, "C12–C14": 1.5, "C14–C16": 1.35, "C10–C18": 1.56, "C16–C18": 1.5}, "bader_charge_e": -1.16, "bader_charges_e": {"Pt1": 0.11, "C2": -0.06, "C6": -0.08, "C10": -0.09, "C12": -0.58, "C14": -0.04, "C16": -0.06, "C18": -0.58}, "work_function_eV": {"clean": 5.07, "with_it": 4.56}, "d_band_centre_of_the_bonded_atoms_when_clean_eV": -3.4, "largest_move_of_a_slab_atom_Å": 0.12, "poses_and_their_eV_above_it_on_the_structures_mesh": [["Pt to 2 Pt and 1 Si; C to 1 Si (×2)", 0.0], ["Pt to 1 Si; C to 1 Si", 0.29], ["Pt to 2 Pt and 2 Si; C to 1 Si (×2)", 0.3], ["Pt to 1 Pt and 1 Si; C to 1 Si", 0.35], ["Pt to 2 Pt and 1 Si; C to 1 Si", 0.41]], "structure_Å": "Pt1 0.00 0.00 1.10; C2 -0.13 1.53 2.49; H3 -1.09 2.05 2.41; H4 0.70 2.22 2.24; H5 0.00 1.13 3.50; C6 -0.74 -1.23 2.61; H7 -1.71 -0.87 2.96; H8 -0.03 -1.27 3.45; H9 -0.85 -2.22 2.14; C10 2.00 -0.36 1.98; H11 1.71 -0.27 3.04; C12 2.63 -1.78 1.84; H13 2.08 -2.54 2.41; C14 4.03 -1.54 2.30; H15 4.73 -2.35 2.55; C16 4.34 -0.23 2.31; H17 5.32 0.18 2.56; C18 3.20 0.62 1.81; H19 3.06 1.57 2.35; Pt(s) -0.26 1.88 -1.21; Pt(s) 1.78 -0.18 -1.08; Si(s) -2.13 0.61 0.02; Si(s) 2.58 -2.26 -0.04; Si(s) 3.70 0.99 -0.04"}, "run_times": ["a search for a fragment's poses with the learned potential PET-MAD (115 atoms): 1,064 s on 16 vCPUs (AMD EPYC).", "relaxations with a learned potential, and not DFT (115 atoms): 28 s on one shared H100.", "rev-vdW-DF2 relaxation of a slab, 8 runs (96 to 115 atoms): 43 to 2,704 s each on 16 vCPUs (AMD EPYC, Intel Xeon).", "rev-vdW-DF2 single point on a slab, with a search for lower electronic states, 3 runs (96 to 115 atoms): 25 to 295 s each on 16 vCPUs (AMD EPYC).", "r²SCAN+rVV10 single point on a slab, with a search for lower electronic states, 2 runs (96 to 115 atoms): 137 to 281 s each on 16 vCPUs (AMD EPYC, Intel Xeon).", "optB88-vdW single point on a slab, with a search for lower electronic states, 2 runs (96 to 115 atoms): 42 to 57 s each on 16 vCPUs (AMD EPYC).", "RPBE single point on a slab, with a search for lower electronic states, 2 runs (96 to 115 atoms): 25 to 32 s each on 16 vCPUs (AMD EPYC).", "rev-vdW-DF2 force constants of an adsorbate by finite differences in the DFT code, 4 runs (115 atoms): 760 to 2,273 s each on 16 vCPUs (AMD EPYC, Intel Xeon)."]}